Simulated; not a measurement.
{"formula": "Rb3AuS2", "space_group": "R-3c", "property": "effective masses", "method": {"name": "r²SCAN+rVV10 without spin–orbit coupling or phonons, as the bare bands' conductivity masses, averaged over each edge's carriers at 300 K", "program": "The DFT code and BoltzTraP2 26.3.1", "known_error": "We have no test on bands as narrow as its holes', whose masses depend strongly on the functional, and whose real carriers often hop as small polarons, while in our tests the electrons' masses of 12 semiconductors were 8% off HSE06's."}, "notes": ["A carrier's mass is the harmonic mean over directions.", "The distance to the next band is the least at one k-point, among the states within 0.1 eV of the edge.", "Spin–orbit coupling on its heavy atoms can change the masses markedly.", "Spin–orbit coupling splits a degenerate valence top, and can make the holes' density-of-states mass lighter.", "The remaining notes are on the crystal's structure and ground state.", "The gap in r²SCAN+rVV10 is typically 20 to 30% too narrow, by our tests."], "structure": {"cell": {"a": 8.958, "c": 17.973}, "sites": [["Rb", "18e", 0.2836, 0, 0.25], ["Au", "6b", 0, 0, 0], ["S", "12c", 0, 0, 0.1288]], "relaxed_in": "r²SCAN+rVV10", "starting_structure": "a calculated one from the Open Quantum Materials Database"}, "values": {"electron_mass_mₑ": 0.54, "electron_masses_by_direction_mₑ": {"in the ab plane": 0.93, "along c": 0.3}, "electron_density_of_states_mass_mₑ": 0.62, "effective_density_of_conduction_states_at_300_K_per_cm3": 1.2e+19, "conduction_bottom_at": "Γ", "distance_to_the_next_conduction_band_eV": 0.78, "hole_mass_mₑ": 7.8, "hole_masses_by_direction_mₑ": {"in the ab plane": 7.2, "along c": 9.2}, "hole_density_of_states_mass_mₑ": 10, "effective_density_of_valence_states_at_300_K_per_cm3": 8e+20, "valence_top_at": "Γ", "distance_to_the_next_valence_band_eV": 0.0}, "ground_state": {"method": "r²SCAN+rVV10", "program": "dft", "energy_above_hull_meV_per_atom": 0, "magnetic_order": "none"}, "notes_on_the_results": {"notes": ["Two bands meet at the valence top, to within 5 meV."]}, "run_times": {"this_property": ["r²SCAN+rVV10 single point with band energies (12 atoms, 3×3×3 k-mesh, bands at 26 k-points): 14 s on 4 vCPUs (AMD EPYC).", "r²SCAN+rVV10 single point with band energies, 5 runs (12 atoms, 3×3×3 k-mesh): from 6 s (bands at 125 k-points) to 37 s (bands at 320 k-points) on 16 vCPUs, summing to 70 s.", "BoltzTraP2, band interpolation and Boltzmann transport (12 atoms, 5 bands, 285 irreducible k-points): 10 s on 4 vCPUs (AMD EPYC).", "Together these used 20 vCPU-minutes."]}}